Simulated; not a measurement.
{"formula": "C14H15NO3", "space_group": "P2_1", "property": "spin–orbit splittings at the band edges", "method": {"name": "r²SCAN with spin–orbit coupling", "program": "dft", "known_error": "In our tests on 11 semiconductors with no atom heavier than tellurium, r²SCAN's split-off energies were typically 5% under the measured ones (in Carrier and Wei, arXiv:cond-mat/0403409), while its gaps are usually too narrow, and its spin splittings have had only one test against measurement (Sakano et al., arXiv:1205.3005)."}, "notes": ["The bands, and so the gap, were made self-consistent with spin–orbit coupling, with no atom moved.", "Coordinates of k are in the reciprocal axes of the conventional cell.", "The remaining notes are on the crystal's structure and ground state.", "In a crystal of molecules, the gap in r²SCAN+rVV10 was typically 35 to 45% narrower than by G₀W₀ in our tests."], "structure": {"cell": {"a": 7.696, "b": 5.723, "c": 13.669, "beta": 97.54}, "sites": [["C", "2a", 0.019, 0, 0.2695], ["C", "2a", 0.1761, 0.1294, 0.9615], ["C", "2a", 0.1847, 0.0674, 0.5783], ["C", "2a", 0.1937, 0.9035, 0.3156], ["C", "2a", 0.2124, 0.9777, 0.8873], ["C", "2a", 0.2277, 0.0733, 0.06], ["C", "2a", 0.2488, 0.9912, 0.4192], ["C", "2a", 0.256, 0.5883, 0.2225], ["C", "2a", 0.2998, 0.7685, 0.9123], ["C", "2a", 0.3159, 0.8656, 0.0857], ["C", "2a", 0.3512, 0.7132, 0.011], ["C", "2a", 0.3693, 0.7954, 0.192], ["C", "2a", 0.4122, 0.0816, 0.4281], ["C", "2a", 0.4784, 0.0507, 0.3337], ["H", "2a", 0.0118, 0.4385, 0.8062], ["H", "2a", 0.0241, 0.1907, 0.2683], ["H", "2a", 0.0852, 0.449, 0.6884], ["H", "2a", 0.0699, 1.052, 0.6164], ["H", "2a", 0.1084, 0.2934, 0.944], ["H", "2a", 0.1736, 1.0216, 0.8103], ["H", "2a", 0.1434, 0.5594, 0.166], ["H", "2a", 0.2208, 0.2506, 0.5718], ["H", "2a", 0.1994, 0.1922, 0.1173], ["H", "2a", 0.2932, 0.9654, 0.6162], ["H", "2a", 0.3294, 0.651, 0.8544], ["H", "2a", 0.3305, 0.4266, 0.2347], ["H", "2a", 0.4207, 0.551, 0.0298], ["H", "2a", 0.4893, 0.1555, 0.4923], ["H", "2a", 0.5086, 0.7497, 0.2024], ["O", "2a", 0.1333, 0.9713, 0.4814], ["O", "2a", 0.1986, 0.6533, 0.314], ["O", "2a", 0.3728, 0.5831, 0.6859], ["N", "2a", 0.3402, 0.973, 0.2645]], "relaxed_in": "r²SCAN+rVV10", "starting_structure": "a measured one from the Crystallography Open Database"}, "values": {"r²SCAN_gap_without_the_coupling_eV": 4.06, "r²SCAN_gap_with_the_coupling_eV": 4.06, "valence_top_at": "zone-boundary point k = (0, 0, 0.5)", "conduction_bottom_at": "zone-boundary point k = (0.5, 0, −0.5)", "valence_spin_splitting_meV": 0, "valence_spin_splitting_coefficient_α_eV_Å": "under 0.05", "conduction_spin_splitting_meV": 0, "conduction_spin_splitting_coefficient_α_eV_Å": "under 0.05"}, "ground_state": {"method": "r²SCAN+rVV10", "program": "dft", "energy_above_hull_meV_per_atom": 213, "magnetic_order": "none"}, "notes_on_the_results": {"notes": ["Without the coupling, neither edge is a threefold level that lies clear of the other bands, so no split-off energy is given.", "Spins at the valence edge: the band's two branches lie within 1 meV of each other. Near the zone-boundary point k = (0, 0, 0.5) they have no splitting that is linear in k, or one with a coefficient under 0.05 eV Å.", "Spins at the conduction edge: the band's two branches lie within 1 meV of each other. Near the zone-boundary point k = (0.5, 0, −0.5) they have no splitting that is linear in k, or one with a coefficient under 0.05 eV Å.", "The remaining notes are on the crystal's structure and ground state.", "Its volume ends 5% smaller than in the measured structure from which it began. The calculation leaves out thermal and zero-point expansion."]}, "run_times": {"this_property": ["r²SCAN single point, 2 runs (66 atoms): 16 s (18 k-points) and 34 s (80 k-points) on 16 vCPUs (Intel Xeon).", "r²SCAN single point with band energies, 3 runs (66 atoms, 18 k-points): from 14 s (bands at 14 k-points) to 42 s (bands at 89 k-points) on 16 vCPUs, summing to 95 s.", "r²SCAN+SOC single point with band energies (66 atoms, 18 k-points, with a search for the band edges over many further k-points): 2.4 min on 16 vCPUs (Intel Xeon).", "Together these used 77 vCPU-minutes."]}}